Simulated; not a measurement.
{"material": "amorphous SiO₂/largely crystalline HfO₂ with an oxide layer of 50% Al and 50% Po", "family": "dipole layers between amorphous silica and largely crystalline hafnia", "design": {"dopant": "Al", "codopant": "Po", "share": 50}, "added_cations_1e14_per_cm2": {"Al": 3.63, "Po": 3.63}, "method": "Learned potentials made this structure. NEP89 quenched the two films, and PET-MAD relaxed them, and then, with every mass set to 25 u, melted the middle of the stack at 5000 K, held it at 3200 K for 4.5 ps, cooled it to 1400 K in 9 ps and then to 100 K, and relaxed it. r²SCAN at 500 eV (PAW, Γ point, dipole correction) then relaxed it for up to 12 steps, towards 0.12 eV/Å. Atoms tagged 0 stayed where the potentials put them, and those tagged 2 moved as one body. The undoped stacks' and crystalline oxides' values were calculated beforehand in the DFT code, with the same PAW files. A threshold shift is the vacuum step of a blank, which is the same stack with a layer of HfO₂, less this stack's.", "check_against_measurements": "This method missed its check: for six elements, differences between mean shifts were 0.32 V off, where 0.25 was allowed and predicting no change gives 0.44. That supports a large change's direction, and not its size. The other quantities are unchecked. Measured with Al alone, in other stacks: +40 mV for each 10¹⁴/cm² (Suarez-Segovia et al., IEEE Electron Device Letters), and +0.12 V for 0.56 nm of its oxide (Zheng et al., IEEE Transactions on Electron Devices, 2022). No measured shift was compared for Po.", "limits": "There is no silicon channel, gate metal or fixed charge, and the layer was put at the interface by hand. The potentials have no explicit long-range electrostatics. PET-MAD's energies favour large dipoles more than r²SCAN's do, so it probably exaggerates differences between layers. The slab's free faces can set its gap. The melt's height is fixed by an assumed volume for each oxide, which the added thickness mostly repeats.", "note": "This is one small glass. Its step scatters from glass to glass by 0.6 to 1.2 V, depending on the layer, so only the mean of many is a prediction. A state's shares are as the DFT code divides it among the atoms, and another division would give other shares.", "zero_of_the_shifts": "The blank only adds HfO₂ to HfO₂, which should shift nothing, yet its vacuum step lies 0.26 ± 0.05 V from that of the stack with no layer, for an unknown cause. So the zero of these shifts is unsure by about that much, and those from the blank were mostly more negative than the measured ones.", "threshold_shift_of_all_cells_V": {"mean": -0.625, "standard_error": 0.078, "cells": 123, "mean_from_the_stack_with_no_layer": -0.358}, "r2SCAN": {"vacuum_step_hafnia_less_silica_eV": -0.838, "slab_gap_eV": 2.606, "highest_filled_state_shares": {"Si": 0.0, "O": 0.96, "Hf": 0.04, "Al": 0.0, "Po": 0.0}, "lowest_empty_state_shares": {"Si": 0.02, "O": 0.47, "Hf": 0.0, "Al": 0.01, "Po": 0.49}, "threshold_shift_V": -0.635, "largest_force_left_eV_per_angstrom": 0.023, "dopants": {"Al": {"effective_coordination_number": 3.93, "oxygen_bond_angstrom": 1.786, "share_of_its_oxygens_on_Si": 0.43, "share_of_its_oxygens_on_Hf": 0.36}, "Po": {"effective_coordination_number": 4.03, "oxygen_bond_angstrom": 2.126, "share_of_its_oxygens_on_Si": 0.41, "share_of_its_oxygens_on_Hf": 0.47}}, "Si_O_Si_bridges": 42, "oxygens_on_one_Si": 12, "O_O_bonds": 0}, "structure_from_the_learned_potentials": {"cell_angstrom": [10.5, 10.5, 29.0], "elements": "Si Si O O O O O Si O O Si O O O Si O O O Si O O Si Si O O O O Si O O O O Si O Si O Si O Si O O O O O Si O Si Si Si O O Si Si O O O O O O Si O O O O O Si O Si Si O Si O O O O Hf O Hf Hf Hf O O O O O O Hf Hf Hf O O O Hf Hf Hf O O O O O Hf O O O O Hf Hf O O Hf O Hf O O O Hf Hf O O O Hf Hf O O Hf O Hf Hf O Hf O Hf O O O O O O O O O O O O Al Al Al O O O Po Po O Po O Po O Al O O O O O O O O", "tags": "0001110101000000110010010001101100011110110111111000000001011011000101102221221221121121121221121121222211112222121212121211112221221111111122221111111111111111111111", "positions_angstrom": [[7.484, 8.54, 6.177], [7.099, 0.85, 6.165], [1.597, 6.34, 5.834], [4.748, 10.245, 11.798], [4.021, 4.073, 9.943], [9.338, 10.167, 12.092], [4.735, 9.194, 8.843], [1.746, 7.826, 11.04], [6.748, 2.186, 5.299], [0.693, 0.763, 10.759], [2.865, 2.581, 6.302], [6.34, 3.605, 7.41], [8.898, 7.745, 6.224], [1.711, 3.65, 5.865], [1.023, 4.974, 6.476], [5.766, 0.5, 7.065], [6.252, 3.038, 11.057], [7.398, 3.139, 13.533], [5.43, 6.338, 5.94], [4.28, 2.982, 5.662], [7.043, 0.896, 12.202], [6.027, 9.98, 8.316], [9.657, 0.68, 7.996], [9.63, 2.942, 11.168], [5.428, 6.012, 7.556], [2.886, 7.628, 7.791], [1.308, 4.886, 8.078], [5.408, 4.354, 10.726], [1.752, 6.447, 10.182], [9.919, 5.189, 6.284], [6.608, 10.437, 9.795], [10.164, 4.702, 12.913], [6.574, 5.019, 8.192], [10.076, 2.051, 8.79], [5.82, 3.424, 5.869], [1.586, 3.13, 10.106], [6.327, 10.183, 11.392], [2.866, 2.75, 15.91], [8.414, 7.072, 15.242], [6.456, 7.503, 5.511], [3.609, 1.604, 10.497], [10.02, 5.232, 10.116], [7.07, 8.876, 7.725], [2.197, 7.579, 12.566], [6.457, 2.363, 12.519], [6.371, 5.162, 9.739], [9.482, 4.558, 11.462], [3.899, 1.117, 12.044], [10.155, 9.992, 10.749], [3.097, 2.569, 7.901], [2.08, 8.963, 5.705], [1.762, 10.338, 6.536], [2.645, 7.499, 6.187], [8.332, 1.097, 7.185], [2.472, 10.2, 7.979], [7.482, 9.965, 5.365], [10.321, 6.966, 8.235], [2.74, 8.81, 10.248], [4.007, 6.961, 5.497], [0.634, 5.89, 9.169], [2.591, 0.963, 12.991], [2.395, 1.121, 5.781], [9.488, 10.094, 9.227], [5.175, 5.322, 12.038], [0.201, 0.15, 6.865], [9.241, 6.435, 7.114], [7.943, 5.784, 7.805], [0.247, 2.228, 10.237], [3.154, 8.936, 8.713], [0.301, 8.508, 10.882], [3.075, 2.812, 9.537], [5.884, 4.93, 5.213], [5.552, 4.14, 21.771], [5.554, 7.64, 21.764], [8.08, 0.646, 21.965], [0.206, 7.818, 19.628], [8.077, 7.645, 21.962], [4.296, 0.64, 23.348], [5.346, 0.596, 19.664], [9.545, 4.142, 23.36], [2.826, 7.637, 21.955], [4.195, 5.866, 19.812], [9.094, 8.003, 14.094], [0.305, 0.653, 21.767], [9.192, 4.1, 18.107], [4.177, 2.416, 19.846], [4.297, 4.138, 23.354], [7.958, 2.467, 18.433], [2.647, 5.899, 18.477], [5.586, 2.392, 23.728], [9.792, 2.868, 14.822], [0.301, 4.14, 21.777], [9.546, 7.643, 23.349], [5.336, 4.13, 19.639], [0.097, 4.148, 19.607], [3.146, 2.386, 23.783], [1.475, 9.401, 20.206], [0.569, 0.703, 15.106], [0.337, 9.395, 23.711], [6.711, 4.125, 18.128], [1.714, 9.391, 22.244], [0.303, 7.639, 21.766], [2.83, 0.643, 21.958], [3.147, 9.388, 23.769], [1.487, 5.806, 20.145], [0.247, 0.487, 19.637], [2.682, 2.429, 18.412], [1.493, 4.191, 18.144], [8.396, 5.898, 23.782], [9.549, 0.644, 23.351], [5.556, 0.65, 21.769], [1.71, 2.39, 22.257], [4.894, 7.258, 13.784], [5.585, 9.391, 23.716], [6.718, 2.42, 20.129], [6.962, 5.893, 22.253], [8.017, 5.806, 18.278], [8.077, 4.143, 21.974], [6.664, 0.733, 18.184], [3.147, 5.893, 23.779], [5.461, 7.602, 19.544], [6.964, 9.395, 22.252], [1.459, 0.793, 18.077], [8.956, 6.752, 16.709], [6.488, 0.552, 16.207], [8.411, 1.461, 16.738], [4.294, 7.638, 23.343], [1.709, 5.887, 22.256], [8.398, 9.394, 23.78], [5.137, 7.186, 16.062], [0.336, 5.895, 23.728], [6.962, 2.394, 22.259], [2.991, 7.183, 15.497], [5.048, 9.434, 16.325], [6.438, 7.084, 17.802], [1.487, 2.481, 20.103], [6.768, 5.908, 20.087], [6.899, 7.678, 15.203], [9.506, 2.16, 19.651], [4.158, 9.364, 19.337], [8.398, 2.393, 23.787], [5.585, 5.892, 23.72], [0.338, 2.39, 23.73], [2.826, 4.139, 21.971], [8.383, 9.455, 13.325], [9.353, 1.225, 15.295], [8.853, 4.054, 13.962], [4.863, 2.141, 12.928], [8.052, 0.091, 14.701], [4.052, 0.91, 17.89], [1.559, 2.265, 14.33], [3.176, 6.212, 13.778], [5.648, 2.232, 15.901], [3.187, 9.539, 17.516], [4.832, 5.181, 15.513], [6.782, 6.507, 12.8], [4.02, 7.401, 17.825], [4.528, 3.571, 16.171], [9.504, 6.12, 19.592], [7.009, 8.895, 12.175], [9.632, 9.419, 19.173], [7.979, 5.127, 11.712], [1.449, 7.478, 18.141], [4.038, 4.057, 17.869], [6.489, 9.334, 20.156], [8.088, 5.573, 14.528]]}, "structure_after_r2SCAN": {"cell_angstrom": [10.5, 10.5, 29.0], "elements": "Si Si O O O O O Si O O Si O O O Si O O O Si O O Si Si O O O O Si O O O O Si O Si O Si O Si O O O O O Si O Si Si Si O O Si Si O O O O O O Si O O O O O Si O Si Si O Si O O O O Hf O Hf Hf Hf O O O O O O Hf Hf Hf O O O Hf Hf Hf O O O O O Hf O O O O Hf Hf O O Hf O Hf O O O Hf Hf O O O Hf Hf O O Hf O Hf Hf O Hf O Hf O O O O O O O O O O O O Al Al Al O O O Po Po O Po O Po O Al O O O O O O O O", "tags": "0001110101000000110010010001101100011110110111111000000001011011000101102221221221121121121221121121222211112222121212121211112221221111111122221111111111111111111111", "positions_angstrom": [[7.484, 8.54, 6.177], [7.099, 0.85, 6.165], [1.597, 6.34, 5.834], [4.684, 10.148, 11.742], [3.988, 4.006, 9.925], [9.226, 10.072, 12.046], [4.735, 9.194, 8.843], [1.713, 7.825, 11.012], [6.748, 2.186, 5.299], [0.601, 0.75, 10.805], [2.865, 2.581, 6.302], [6.34, 3.605, 7.41], [8.898, 7.745, 6.224], [1.711, 3.65, 5.865], [1.023, 4.974, 6.476], [5.766, 0.5, 7.065], [6.23, 2.935, 10.958], [7.218, 3.097, 13.472], [5.43, 6.338, 5.94], [4.28, 2.982, 5.662], [6.937, 0.812, 12.198], [6.027, 9.98, 8.316], [9.657, 0.68, 7.996], [9.596, 2.938, 11.176], [5.428, 6.012, 7.556], [2.886, 7.628, 7.791], [1.308, 4.886, 8.078], [5.384, 4.263, 10.68], [1.755, 6.443, 10.163], [9.919, 5.189, 6.284], [6.602, 10.441, 9.782], [10.074, 4.647, 12.967], [6.574, 5.019, 8.192], [10.076, 2.051, 8.79], [5.82, 3.424, 5.869], [1.562, 3.098, 10.135], [6.261, 10.11, 11.349], [2.528, 2.562, 15.641], [8.194, 6.966, 15.194], [6.456, 7.503, 5.511], [3.528, 1.494, 10.422], [10.038, 5.226, 10.148], [7.07, 8.876, 7.725], [2.122, 7.56, 12.535], [6.334, 2.284, 12.444], [6.34, 5.134, 9.738], [9.446, 4.556, 11.477], [3.794, 0.996, 11.968], [10.092, 9.958, 10.726], [3.097, 2.569, 7.901], [2.08, 8.963, 5.705], [1.762, 10.338, 6.536], [2.645, 7.499, 6.187], [8.332, 1.097, 7.185], [2.472, 10.2, 7.979], [7.482, 9.965, 5.365], [10.321, 6.966, 8.235], [2.717, 8.813, 10.241], [4.007, 6.961, 5.497], [0.627, 5.882, 9.169], [2.511, 0.787, 12.923], [2.395, 1.121, 5.781], [9.46, 10.085, 9.202], [5.128, 5.155, 12.025], [0.201, 0.15, 6.865], [9.241, 6.435, 7.114], [7.943, 5.784, 7.805], [0.208, 2.218, 10.25], [3.154, 8.936, 8.713], [0.266, 8.491, 10.829], [3.034, 2.759, 9.524], [5.884, 4.93, 5.213], [5.142, 3.897, 21.538], [5.144, 7.397, 21.531], [7.67, 0.404, 21.732], [-0.182, 7.584, 19.389], [7.667, 7.402, 21.729], [3.886, 0.397, 23.115], [4.955, 0.363, 19.427], [9.135, 3.9, 23.127], [2.416, 7.394, 21.722], [3.798, 5.62, 19.592], [8.908, 7.839, 14.02], [-0.105, 0.41, 21.534], [8.813, 3.895, 17.904], [3.77, 2.19, 19.628], [3.887, 3.895, 23.12], [7.573, 2.262, 18.234], [2.277, 5.665, 18.244], [5.176, 2.149, 23.495], [9.581, 2.706, 14.727], [-0.109, 3.897, 21.544], [9.136, 7.4, 23.116], [4.939, 3.894, 19.419], [-0.27, 3.912, 19.383], [2.736, 2.143, 23.55], [1.072, 9.163, 19.962], [0.296, 0.484, 14.9], [-0.073, 9.152, 23.478], [6.326, 3.912, 17.906], [1.304, 9.148, 22.011], [-0.106, 7.396, 21.533], [2.42, 0.4, 21.724], [2.737, 9.145, 23.536], [1.104, 5.573, 19.895], [-0.156, 0.243, 19.407], [2.304, 2.184, 18.189], [1.116, 3.955, 17.901], [7.986, 5.655, 23.548], [9.139, 0.401, 23.118], [5.146, 0.407, 21.536], [1.3, 2.147, 22.024], [4.714, 7.102, 13.661], [5.175, 9.148, 23.482], [6.303, 2.179, 19.892], [6.552, 5.65, 22.02], [7.643, 5.58, 18.128], [7.667, 3.9, 21.741], [6.298, 0.512, 17.958], [2.737, 5.65, 23.546], [5.057, 7.385, 19.346], [6.554, 9.152, 22.019], [1.086, 0.527, 17.845], [8.695, 6.642, 16.666], [6.17, 0.324, 16.0], [8.097, 1.28, 16.569], [3.884, 7.395, 23.11], [1.299, 5.644, 22.023], [7.988, 9.151, 23.547], [4.864, 7.08, 15.919], [-0.074, 5.652, 23.494], [6.552, 2.151, 22.026], [2.715, 7.05, 15.318], [4.714, 9.221, 16.136], [6.098, 6.883, 17.614], [1.093, 2.236, 19.857], [6.369, 5.673, 19.863], [6.68, 7.572, 15.087], [9.119, 1.931, 19.428], [3.73, 9.13, 19.152], [7.988, 2.15, 23.554], [5.175, 5.649, 23.487], [-0.072, 2.147, 23.497], [2.416, 3.896, 21.738], [8.269, 9.307, 13.244], [9.099, 1.063, 15.174], [8.684, 3.968, 13.923], [4.731, 2.084, 12.795], [7.827, -0.094, 14.576], [3.658, 0.658, 17.678], [1.269, 2.031, 14.103], [2.988, 6.066, 13.652], [5.316, 2.004, 15.702], [2.775, 9.291, 17.34], [4.474, 5.003, 15.301], [6.63, 6.428, 12.769], [3.674, 7.186, 17.633], [4.205, 3.371, 15.952], [9.118, 5.879, 19.431], [6.917, 8.777, 12.081], [9.238, 9.178, 18.925], [7.951, 5.125, 11.706], [1.105, 7.27, 17.911], [3.668, 3.817, 17.636], [6.089, 9.103, 19.906], [7.854, 5.467, 14.482]]}, "run_times": ["melt and quench of 2 cells with the learned potential PET-MAD, 64 runs (166 atoms): 2,505 to 5,119 s each on 4 vCPUs (AMD EPYC, Intel Xeon).", "r²SCAN relaxation, 127 runs (166 atoms): 404 to 3,787 s each on 16 vCPUs (AMD EPYC, Intel Xeon).", "HSE06 single point, 4 runs (166 atoms): 652 to 1,815 s each on 16 vCPUs (AMD EPYC, Intel Xeon)."]}